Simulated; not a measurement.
{"formula": "Sr2Ti6O11N2", "space_group": "Cm", "property": "Seebeck coefficient against doping and temperature", "of": {"carriers": "electrons"}, "method": {"name": "Boltzmann equation at a constant relaxation time, on r²SCAN's bands with spin–orbit coupling", "program": "The DFT code and BoltzTraP2 26.3.1", "known_error": "In our only tests with gaps over 1 eV in r²SCAN, on three oxides and TiCoSb, whose gaps reach 2.2 eV, it fell short of all 14 measured coefficients, typically by a third. Our checks add no k-points between the lines that a note describes, so a value can occasionally be off by several times what they show, above all where many bands cross near an edge, as in a supercell."}, "notes": ["Each mass is that of one parabolic band with as many electrons and the same conductivity or Seebeck coefficient.", "While one sign of carrier conducts, the coefficient depends on how the relaxation time changes with energy, and not on its length. The second set of values has scattering in proportion to the density of states, which in doped crystals missed measurements by more, nearly always falling short, and sometimes had the wrong sign.", "Doping only moves the Fermi level in the static crystal's bands, which is crude at 10²¹ per cm³. Phonon drag and polarons are left out, and whether the crystal can be so doped or so heated isn't calculated.", "The remaining notes are on the crystal's structure and ground state.", "The gap in r²SCAN is typically 20 to 30% too narrow, by our tests."], "caution": "Some of these results are doubtful; see the notes after them.", "structure": {"cell": {"a": 15.09, "b": 3.804, "c": 9.232, "beta": 97.84}, "sites": [["Sr", "2a", 0, 0, 0], ["Sr", "2a", 0.0973, 0, 0.5472], ["Ti", "2a", 0.306, 0, 0.9872], ["Ti", "2a", 0.3886, 0, 0.3228], ["Ti", "2a", 0.4341, 0, 0.6767], ["Ti", "2a", 0.6653, 0, 0.8557], ["Ti", "2a", 0.7186, 0, 0.2009], ["Ti", "2a", 0.7861, 0, 0.5291], ["O", "2a", 0.254, 0, 0.1914], ["O", "2a", 0.3078, 0, 0.5144], ["O", "2a", 0.3906, 0, 0.8605], ["O", "2a", 0.4324, 0, 0.154], ["O", "2a", 0.4827, 0, 0.468], ["O", "2a", 0.6211, 0, 0.0627], ["O", "2a", 0.6782, 0, 0.3776], ["O", "2a", 0.7126, 0, 0.6633], ["O", "2a", 0.7978, 0, 0.0189], ["O", "2a", 0.8502, 0, 0.3335], ["O", "2a", 0.9074, 0, 0.645], ["N", "2a", 0.1949, 0, 0.8733], ["N", "2a", 0.5496, 0, 0.7603]], "relaxed_in": "r²SCAN", "starting_structure": "a calculated one from the Materials Project"}, "values": {"net_doping_per_cm3": [1e+18, 1e+19, 1e+20, 1e+21], "seebeck_coefficient_microvolt_per_K": {"300 K": [-686, -488, -288, -75], "600 K": [-732, -533, -334, -138], "900 K": [-776, -578, -380, -187]}, "seebeck_coefficient_with_scattering_by_density_of_states_microvolt_per_K": {"300 K": [-707, -509, -308, -80], "600 K": [-721, -522, -322, -107], "900 K": [-744, -545, -346, -142]}, "seebeck_coefficient_by_axis_microvolt_per_K": {"best conducting": {"300 K": [-687, -489, -289, -72], "600 K": [-722, -524, -325, -122], "900 K": [-762, -564, -365, -171]}, "second": {"300 K": [-644, -446, -246, -81], "600 K": [-902, -704, -513, -308], "900 K": [-898, -700, -500, -287]}, "third": {"300 K": [-776, -578, -393, -342], "600 K": [-788, -588, -385, -208], "900 K": [-833, -635, -438, -251]}}, "conductivity_over_relaxation_time_1e18_per_ohm_m_s": {"300 K": [0.0073, 0.073, 0.72, 6.3], "600 K": [0.0058, 0.058, 0.57, 4.9], "900 K": [0.0045, 0.045, 0.44, 3.9]}, "conductivity_over_relaxation_time_by_axis_1e18_per_ohm_m_s": {"best conducting": {"300 K": [0.021, 0.21, 2.1, 18], "600 K": [0.016, 0.16, 1.6, 13], "900 K": [0.012, 0.12, 1.2, 9.9]}, "second": {"300 K": [0.00081, 0.0081, 0.076, 0.44], "600 K": [0.00069, 0.0069, 0.071, 1.0], "900 K": [0.0011, 0.011, 0.11, 1.3]}, "third": {"300 K": [0.00018, 0.0018, 0.018, 0.24], "600 K": [0.00056, 0.0056, 0.055, 0.51], "900 K": [0.00055, 0.0055, 0.055, 0.54]}}, "fermi_level_above_the_conduction_band_bottom_eV": {"300 K": [-0.16, -0.1, -0.04, 0.05], "600 K": [-0.36, -0.24, -0.12, 0.03], "900 K": [-0.57, -0.4, -0.22, -0.02]}, "conductivity_mass_in_electron_masses": {"300 K": [3.9, 3.9, 3.9, 4.4], "600 K": [4.9, 4.9, 5.0, 5.8], "900 K": [6.3, 6.3, 6.4, 7.2]}, "seebeck_mass_in_electron_masses": {"300 K": [4.5, 4.4, 4.3, 2.6], "600 K": [3.2, 3.2, 3.1, 2.7], "900 K": [3.0, 3.0, 3.0, 2.9]}, "highest_power_factor_over_relaxation_time_1e10_W_per_m_K2_s": {"300 K": 7.6, "600 K": 10, "900 K": 14}, "doping_at_that_power_factor_per_cm3": {"300 K": 3e+20, "600 K": 5e+20, "900 K": 1e+21}, "seebeck_coefficient_at_that_power_factor_microvolt_per_K": {"300 K": -188, "600 K": -188, "900 K": -187}, "gap_of_these_bands_eV": 2.62}, "ground_state": {"method": "r²SCAN", "program": "dft", "energy_above_hull_meV_per_atom": 41, "magnetic_order": "none"}, "notes_on_the_results": {"notes": ["The bands have a gap of 2.62 eV, against a gap of 2.62 eV without spin–orbit coupling.", "Within 0.3 eV of their bottom, the conduction bands have minima at the zone-boundary point k = (1, 0, −0.5) (one valley), at the zone-boundary point k = (1, 0, 0) (one valley, 0.18 eV higher), at a point near k = (0.9, 0.1, 0.04) (2 valleys, 0.24 eV higher) and at the zone-boundary point k = (0, 0, 0.5) (one valley, in one spin–orbit branch, 0.28 eV higher). Here k is in the reciprocal axes of the conventional cell. Valleys with a barrier of under 15 meV between them count as one. Where the coupling parts the spins, a valley that is named for a point may lie beside it. Where two bands cross, the interpolation can make the crossing look like a valley.", "The sums count the calculated bands' states within 1.2 eV of the band edges, with BoltzTraP2's limit on the Fermi function's argument (fd._FD_XMAX) set to 60. For the second set, our script finds the mean squared velocity at each energy in bins of 0.005 meV, on up to eight randomly shifted k-meshes.", "BoltzTraP2 interpolated the bands from 1,435 k-points that symmetry leaves distinct, and misses further points near the edges by about 1 meV. The crystal's lattice planes lie up to 9.1 Å apart, so each k-point near a band edge was put on a line of 16 across the zone, at right angles to those planes. As a check, the sums were repeated with lines of half as many, and with a Fourier series that is smoother from one line to the next, each time with other random shifts. That changes the given tables of Seebeck coefficients and conductivities by 1% or less, with a coefficient's size taken as at least 86 μV/K and at most 500.", "The values without an axis are for grains of all orientations side by side. In so low a symmetry the axes are the conductivity's principal ones, which are found anew at each doping and temperature. It can conduct under 5% as well along the second and along the third as it does at best, so the coefficient there is of little use.", "The highest power factor is sought among the dopings of 10¹⁷ to 10²¹ per cm³ that give the coefficient the carriers' own sign, and leave the Fermi level within 0.5 eV of the gap. At 900 K it is still rising at one of those limits."]}, "run_times": {"this_property": ["r²SCAN+SOC single point with band energies, 2 runs (21 atoms, 40 k-points): 75 s (bands at 48 k-points) and 4.7 min (bands at 115 k-points) on 16 vCPUs (Intel Xeon).", "r²SCAN+SOC single point with band energies, 6 runs (21 atoms, 40 k-points, bands at 217 k-points): 3.4 to 8.0 min each on 16 vCPUs (Intel Xeon), summing to 36 min.", "BoltzTraP2, band interpolation and Boltzmann transport, 3 runs (21 atoms, 32 bands): from 41 s (727 irreducible k-points) to 66 s (1,435 irreducible k-points) on 4 vCPUs (AMD EPYC), summing to 2.5 min.", "BoltzTraP2, band interpolation and search for valleys (21 atoms, 32 bands, 139 irreducible k-points): 5 s on 4 vCPUs (AMD EPYC).", "Together these used 11 vCPU-hours."]}}